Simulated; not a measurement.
{"formula": "CaPd5Si3", "space_group": "Pnma", "property": "band gap", "method": {"name": "HSE06, without phonons or spin–orbit coupling", "program": "dft", "known_error": "In our tests HSE06 closed several narrow gaps, of up to 0.3 eV, and an optical one of 0.75 eV. A zero can also be false where the real crystal has a lower symmetry."}, "values": {"band_gap_eV": 0.0}, "structure": {"cell": {"a": 19.531, "b": 3.994, "c": 7.297}, "sites": [["Ca", "4c", 0.1429, 0.25, 0.1238], ["Pd", "4c", 0.0122, 0.25, 0.3776], ["Pd", "4c", 0.1162, 0.25, 0.6465], ["Pd", "4c", 0.297, 0.25, 0.9377], ["Pd", "4c", 0.2993, 0.25, 0.332], ["Pd", "4c", 0.4927, 0.25, 0.6263], ["Si", "4c", 0.2395, 0.25, 0.6343], ["Si", "4c", 0.4164, 0.25, 0.9071], ["Si", "4c", 0.4236, 0.25, 0.3501]], "relaxed_in": "r²SCAN", "starting_structure": "a guess, made by putting other elements into another crystal's structure, and relaxing or resizing it with learned potentials"}, "ground_state": {"method": "r²SCAN", "program": "dft", "energy_above_hull_meV_per_atom": 0, "band_gap_eV": 0.0, "magnetic_order": "none"}, "run_times": {"this_property": ["HSE06 single point with band energies (36 atoms, 30 k-points, bands at 14 k-points): 2.0 min on 32 vCPUs (Intel Xeon)."]}}